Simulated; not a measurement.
{"formula": "Ti2SnC", "space_group": "P6_3/mmc", "property": "phonon-limited electrical resistivity", "method": {"name": "Harmonic phonons and their coupling to the electrons by linear response in r²SCAN, without spin–orbit coupling, and then the Boltzmann equation, whose result our own script scales to the converged plasma energy", "program": "dft", "known_error": "In our tests it gave 0.35 to 1.6 times the measured resistivities of 37 compounds, and typically 0.85 times."}, "notes": ["The mesh of phonons stands for a supercell 13 Å wide. The electrons' smearing of 0.4 eV, with which the phonons were calculated, can hide a weak charge-density wave. For the sums over the Fermi surface, the phonons and their coupling were interpolated onto a much denser mesh.", "The resistivity that is given without an axis is the inverse of the conductivity's mean over directions, the mean free path is a mean too, and the plasma energy a root mean square.", "The wire is a square one along the best of three directions at right angles, whose walls scatter every electron diffusely. Wires in other directions may differ: in our two tests on cubic metals, they gave up to 7% more in NiAl, and about twice as much in ReO₃.", "In our tests on 20 superconductors, λ in r²SCAN was typically 1.5 times the value inferred from experiment."], "caution": "Some of these results are doubtful; see the notes after them.", "structure": {"cell": {"a": 3.163, "c": 13.737}, "sites": [["Ti", "4f", "1/3", "2/3", 0.5809], ["Sn", "2c", "1/3", "2/3", 0.25], ["C", "2a", 0, 0, 0]], "relaxed_in": "r²SCAN", "starting_structure": "a calculated one from the Materials Project"}, "values": {"resistivity_300K_microohm_cm": 14, "resistivity_by_axis_300K_microohm_cm": {"a": 11, "c": 28}, "resistivity_rise_300K_percent_per_K": 0.42, "resistivity_77K_microohm_cm": 1.4, "resistivity_of_8nm_wire_along_best_of_three_axes_300K_microohm_cm": 21, "current_weighted_mean_free_path_300K_nm": 10, "drude_lifetime_300K_fs": 16, "electronic_thermal_conductivity_by_wiedemann_franz_300K_W_per_m_K": 52, "plasma_energy_eV": 4.6, "plasma_energy_by_axis_eV": {"a": 5.2, "c": 3.3}, "root_mean_square_fermi_speed_1e6_m_per_s": 0.54, "states_of_both_spins_at_fermi_level_per_eV_per_atom": 0.41, "electron_phonon_coupling_lambda": 0.27, "transport_electron_phonon_coupling": 0.3, "phonon_energy_below_which_half_of_the_transport_coupling_lies_meV": 29, "phonon_energy_below_which_half_of_the_resistivity_at_77K_lies_meV": 17}, "ground_state": {"method": "r²SCAN", "program": "dft", "energy_above_hull_meV_per_atom": 0, "magnetic_order": "none"}, "notes_on_the_results": {"notes": ["In μΩ cm, the resistivity is 1207 times the transport coupling, λ_tr, over the square of the plasma energy in eV, times 0.86 for how fully 300 K excites the phonons, and times 0.96 for the rest: the current favours the states that scatter least, and the bands change within kT of the Fermi level. The rise with temperature and the value at 77 K are by Ziman's formula, which at 77 K lay 10 to 80% above the full Boltzmann equation in our tests.", "The mean free path isn't scaled to the converged plasma energy, and its convergence with the mesh for the Fermi surface wasn't checked. With an eighth of the points on the mesh for the Fermi surface, the resistivity comes out 2% lower, and changes by up to 2% along single directions, and the wire's differs by 1%. The full mesh's density of states is within 3% of the converged one. The phonons' own mesh wasn't refined. At q = (0, 0, 0.5) and q = (0.5, 0, 0.5) in the reciprocal axes of the cell that is given, where a distortion would double the primitive cell, the phonons are merely interpolated, so an instability there could be missed."]}, "run_times": {"this_property": ["r²SCAN single point, 2 runs (8 atoms): 3 s (98 k-points) and 11 s (1,024 k-points) on 4 vCPUs (Intel Xeon 6975P-C).", "r²SCAN relaxation, 2 runs (8 atoms): 9 s (432 k-points, 4 steps) and 14 s (1,024 k-points, 5 steps) on 4 vCPUs.", "r²SCAN DFPT electron–phonon coupling with its ground state, Boltzmann resistivity and Eliashberg equations (8 atoms, 432 k-points, 16-point q-mesh, 8,192-point fine k- and q-mesh): 13 min on 60 vCPUs (Intel Xeon).", "Together these used 13 vCPU-hours."]}}